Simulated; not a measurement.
{"formula": "Pt7Al3", "space_group": "C2/m", "property": "optical response and colour of a metal", "method": {"name": "r²SCAN", "program": "dft", "known_error": "In our tests on 21 metals, its reflectance near 633 nm missed the measured one by 4 percentage points in the median, but by 19 to 28 in copper, TiN and AuAl₂, and in an earlier test by 38 in VN."}, "notes": ["The spectrum is that of independent particles, without local fields or spin–orbit coupling. The free electrons' damping isn't calculated, but taken as 0.1 eV. The transitions between bands are smeared by 0.1 eV, and their lifetimes, which would smooth peaks and dips, are left out.", "A reflectance is a flat surface's at normal incidence, and the colour is that of its mirror reflection in daylight. They and ε are means over polarisations. The film is free-standing and has that mean ε, and the sunlight is AM1.5G. The sphere is far smaller than the wavelength, and a value for a range is a mean over photon energy.", "The lowest plasmon is taken as the first energy at which ε₁ rises through zero with an ε₂ under 2, or under 5 if that zero is sharp. The strongest peak of energy loss can lie far higher. Over 8 eV ε₁ often grazes zero, so the plasmon can be many eV wide, and another zero could have counted. Its energy hasn't been tested against measurement."], "values": {"unscreened_plasma_energy_of_free_electrons_eV": 3.45, "least_unscreened_plasma_energy_over_polarisations_eV": 3.06, "polarisation_of_plasmon_and_onset": "in the direction in which the crystal conducts best", "lowest_plasmon_eV": 20.68, "interband_onset_eV": null, "reflectance_percent": {"450 nm": 56, "550 nm": 56, "633 nm": 56, "650 nm": 56}, "permittivity_at_633_nm": {"ε1": 0.93, "ε2": 22}, "interband_ε2": {"0.5 eV": 61, "0.75 eV": 59, "1 eV": 42, "1.25 eV": 33, "1.5 eV": 27, "2 eV": 22, "3 eV": 14, "5 eV": 6.7}, "colour_CIELAB": {"L*": 80, "a*": -1, "b*": 0, "C*": 1}, "sunlight_absorbed_by_an_opaque_piece_percent": 41, "daylight_through_a_10_nm_film_percent": 19, "width_of_hyperbolic_range_eV": 0.0, "absorption_of_a_small_sphere_in_water_um2_per_um3": {"400 to 700 nm": 14, "700 to 1350 nm": 4.5}, "mean_interband_ε2_from_800_to_2500_nm": 44}, "structure": {"cell": {"a": 13.775, "b": 4.06, "c": 5.42, "beta": 104.15}, "sites": [["Pt", "2a", 0, 0, 0], ["Pt", "4i", 0.2083, 0, 0.6376], ["Pt", "4i", 0.3765, 0, 0.1171], ["Pt", "4i", 0.418, 0, 0.6432], ["Al", "2c", 0, 0, 0.5], ["Al", "4i", 0.1932, 0, 0.1505]], "relaxed_in": "r²SCAN", "starting_structure": "a calculated one from the Alexandria database"}, "ground_state": {"method": "r²SCAN", "program": "dft", "energy_above_hull_meV_per_atom": 23, "magnetic_order": "none"}, "notes_on_the_results": {"notes": ["The free electrons' plasma energy is 3.45 eV (4.0 perpendicular to the bc plane, 3.2 along b and 3.1 along c). The plasmon is given for light polarised in the direction in which the crystal conducts best. That polarisation's ε₁ first rises through zero at 4.12 eV, but with an ε₂ of 7.0 that is too damped to count as a plasmon. The lowest zero that is sharp, or has little loss, is the plasmon at 20.68 eV.", "For light polarised in the direction in which the crystal conducts best, the ε₂ of the transitions between bands is already over 1 at 0.3 eV, the lowest energy that is looked at, so no onset is given. A clear window, in which it stays under 1 just above the plasmon, is looked for only where the plasmon lies under 5 eV.", "At 633 nm, by axis, ε is −5.4 + 20i nearly perpendicular to the bc plane, 1.5 + 21i at 3° from c and 6.6 + 26i along b. Depending on the polarisation, the reflectance runs from 53 to 60%, a contrast of 6 points by the unrounded values.", "The absorption of a small sphere of it in water has no strong, clear peak between 0.5 and 5 eV, but rises to 59 μm² per μm³ by 5 eV. The sphere's plasmon needs ε₁ near −3.5 and a small ε₂.", "From 0.42 eV to 2.43 eV, ε₁ is negative for one polarisation and positive for another, and that is the widest of several such stretches. But to count as hyperbolic it has to be larger in size than ε₂ in both, and no such range is 0.05 eV wide. Within that stretch it comes nearest at 0.48 eV, where ε is −26 + 86i nearly perpendicular to the bc plane and 17 + 53i at 3° from c."]}, "run_times": {"this_property": ["r²SCAN single point with independent-particle optics (10 atoms, 432 k-points, 216-point k-mesh for the optics, 149 bands, k·p interpolation between the k-points): 45 s on 16 vCPUs (AMD EPYC)."]}}